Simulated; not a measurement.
{"formula": "PtAlSe4", "space_group": "P2/m", "property": "one free layer's structure and bands, and the energy to peel it off the crystal", "method": {"name": "r²SCAN+rVV10", "program": "dft", "known_error": "In our tests its exfoliation energies lay within the wide scatter of measurements for three crystals and 35% under the one measurement for a fourth, and of gapless layers only graphene has been compared, whose work function it put 0.3 eV too low."}, "notes": ["Energies are for each Å² that the layer has in the crystal.", "The layer's values leave out spin–orbit coupling.", "The shortest contact between the crystal's layers is Se–Se.", "The layer was relaxed with about 14 Å of vacuum between its images, keeping its symmetry, and wasn't tested for distortions or unstable vibrations.", "The space group and the ground state are the bulk crystal's, as are the sizes of the errors in the later notes, though their warnings about the method hold for the layer too."], "caution": "Some of these results are doubtful; see the notes after them.", "values": {"exfoliation_energy_meV_per_Å2": null, "exfoliation_energy_without_relaxing_the_layer_meV_per_Å2": 36.1, "layer_band_gap_eV": null, "layer_spacing_in_the_crystal_Å": 5.5, "shortest_contact_between_layers_Å": 3.08}, "structure": {"free_layer": {"layer_group_in_its_standard_setting": "p2/m11", "cell": {"a": 3.425, "b": 6.301, "gamma": 90.0}, "columns": ["element", "x", "y", "height_Å"], "atoms": [["Pt", 0.0, 0.0, 0.0], ["Al", 0.5, 0.5, 0.0], ["Se", 0.0, 0.6864, -1.514], ["Se", 0.5, 0.1763, -1.437], ["Se", 0.5, 0.8237, 1.437], ["Se", 0.0, 0.3136, 1.514]], "relaxed_in": "r²SCAN+rVV10"}, "bulk_crystal": {"cell": {"a": 6.226, "b": 3.811, "c": 6.443, "beta": 121.41}, "sites": [["Pt", "1a", 0, 0, 0], ["Al", "1e", 0.5, 0.5, 0], ["Se", "2m", 0.4686, 0, 0.2465], ["Se", "2n", 0.0272, 0.5, 0.7599]], "relaxed_in": "r²SCAN+rVV10", "starting_structure": "a calculated one from the Alexandria database"}}, "ground_state": {"method": "r²SCAN+rVV10", "program": "dft", "energy_above_hull_meV_per_atom": 63, "magnetic_order": "none"}, "notes_on_the_results": {"notes": ["The state of the free layer is in doubt, since its cell was still changing at our limit on its steps. So the relaxed layer's figures are unreliable, and none is given as a value. Its structure is given as its runs left it."]}, "run_times": {"this_property": ["r²SCAN+rVV10 single point, 14 runs (6 atoms): from 12 s (135 k-points, spin-polarised, cell with vacuum) to 28 s (1,620 k-points) on 16 vCPUs (AMD EPYC), summing to 4.5 min.", "r²SCAN+rVV10 single point, 2 runs (6 atoms, cell with vacuum): 20 s (144 k-points) and 22 s (135 k-points) on 4 vCPUs (AMD EPYC).", "r²SCAN+rVV10 relaxation in a fixed cell, 13 runs (6 atoms, 135 k-points, cell with vacuum): from 12 s (4 steps) to 27 s (spin-polarised, 5 steps) on 16 vCPUs, summing to 4.2 min.", "r²SCAN+rVV10 single point with band energies (6 atoms, 144 k-points, bands at 182 k-points, cell with vacuum): 14 s on 16 vCPUs (AMD EPYC).", "Together these used 2.4 vCPU-hours."]}}